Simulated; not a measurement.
{"formula": "YScGeSe", "space_group": "R3m", "property": "plasma frequency and Fermi velocity", "method": {"name": "r²SCAN", "program": "The DFT code and BoltzTraP2 26.3.1", "known_error": "In our tests on 28 metals, its plasma frequencies missed the measured ones by 13% in the median and were mostly too high, most of all in the magnets Fe and FeSn, at 1.7 and 2.6 times the measured."}, "notes": ["BoltzTraP2 interpolated the bands from 663 irreducible k-points. The sums over the Fermi surface are at 300 K, without spin–orbit coupling. The plasma frequency is Drude's, unscreened. All electrons are taken to have one mean free path λ, which isn't calculated. Correlations that make electrons heavier are left out."], "values": {"plasma_frequency_eV": 2.21, "rms_fermi_velocity_1e5_m_per_s": 5.65, "resistivity_times_mean_free_path_1e-16_ohm_m2": 58.4, "lowest_plasma_frequency_eV": 2.04, "highest_plasma_frequency_eV": 2.29, "resistivity_times_mean_free_path_along_best_axis_1e-16_ohm_m2": 55.0, "resistivity_times_mean_free_path_along_worst_axis_1e-16_ohm_m2": 66.9}, "structure": {"cell": {"a": 4.007, "c": 19.845}, "sites": [["Y", "3a", 0, 0, 0], ["Sc", "3a", 0, 0, 0.4903], ["Ge", "3a", 0, 0, 0.7505], ["Se", "3a", 0, 0, 0.2412]], "relaxed_in": "r²SCAN", "starting_structure": "a calculated one from the Alexandria database"}, "ground_state": {"method": "r²SCAN", "program": "dft", "energy_above_hull_meV_per_atom": 23, "magnetic_order": "none"}, "notes_on_the_results": {"notes": ["The plasma frequency is 2.29 eV in the ab plane and 2.04 along c, with a root mean square of 2.21. On their own k-mesh, these sums have 0.13 states per eV and atom at the Fermi level.", "The resistivity times λ is 55.0 × 10⁻¹⁶ Ω m² in the ab plane and 66.9 along c, with a harmonic mean of 58.4."]}, "run_times": {"this_property": ["r²SCAN single point with band energies, 4 runs (4 atoms, 500 k-points): from 7 s (bands at 98 k-points) to 17 s (bands at 320 k-points) on 4 vCPUs (AMD EPYC), summing to 47 s.", "r²SCAN single point with band energies (4 atoms, 500 k-points, bands at 663 k-points): 9 s on 16 vCPUs (AMD EPYC).", "BoltzTraP2, band interpolation and Boltzmann transport, 3 runs (4 atoms, 4 bands): from 5 s (663 irreducible k-points) to 7 s (213 irreducible k-points) on 4 vCPUs (AMD EPYC), summing to 19 s.", "Together these used 6.8 vCPU-minutes."]}}